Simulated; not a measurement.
{"formula": "Pt2Te3", "space_group": "R-3m", "property": "plasma frequency and Fermi velocity", "method": {"name": "r²SCAN+rVV10", "program": "The DFT code and BoltzTraP2 26.3.1", "known_error": "In our tests on 28 metals, its plasma frequencies missed the measured ones by 13% in the median and were mostly too high, most of all in the magnets Fe and FeSn, at 1.7 and 2.6 times the measured."}, "notes": ["BoltzTraP2 interpolated the bands from 612 irreducible k-points. The sums over the Fermi surface are at 300 K, without spin–orbit coupling. The plasma frequency is Drude's, unscreened. All electrons are taken to have one mean free path λ, which isn't calculated. Correlations that make electrons heavier are left out."], "values": {"plasma_frequency_eV": 3.59, "rms_fermi_velocity_1e5_m_per_s": 6.79, "resistivity_times_mean_free_path_1e-16_ohm_m2": 27.0, "lowest_plasma_frequency_eV": 2.33, "highest_plasma_frequency_eV": 4.08, "resistivity_times_mean_free_path_along_best_axis_1e-16_ohm_m2": 21.0, "resistivity_times_mean_free_path_along_worst_axis_1e-16_ohm_m2": 63.0}, "structure": {"cell": {"a": 4.012, "c": 51.652}, "sites": [["Pt", "6c", 0, 0, 0.0513], ["Pt", "6c", 0, 0, 0.1526], ["Te", "6c", 0, 0, 0.2551], ["Te", "6c", 0, 0, 0.3584], ["Te", "6c", 0, 0, 0.4625]], "relaxed_in": "r²SCAN+rVV10", "starting_structure": "a measured one from the Crystallography Open Database"}, "ground_state": {"method": "r²SCAN+rVV10", "program": "dft", "energy_above_hull_meV_per_atom": 0, "magnetic_order": "none"}, "notes_on_the_results": {"notes": ["The plasma frequency is 4.08 eV in the ab plane and 2.33 along c, with a root mean square of 3.59.", "The resistivity times λ is 21.0 × 10⁻¹⁶ Ω m² in the ab plane and 63.0 along c, with a harmonic mean of 27.0."]}, "run_times": {"this_property": ["r²SCAN+rVV10 single point with band energies, 7 runs (10 atoms, 200 k-points): from 8 s (bands at 40 k-points) to 39 s (bands at 320 k-points) on 16 vCPUs, summing to 2.2 min.", "BoltzTraP2, band interpolation and Boltzmann transport, 4 runs (10 atoms): from 4 s (7 bands, 266 irreducible k-points) to 5 s (7 bands, 612 irreducible k-points) on 4 vCPUs (AMD EPYC), summing to 19 s.", "Together these used 36 vCPU-minutes."]}}